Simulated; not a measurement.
{"formula": "Au4InBi", "space_group": "Cmcm", "property": "Bader charges", "method": {"name": "r²SCAN, with Bader's analysis of the density", "program": "our DFT code", "known_error": "In our tests on over 100 crystals, our DFT code's and VASP's mean charges of an element differed by 0.01 e in the median, and by about 0.3 e at most, in perchlorates, where our DFT code's match a calculation with all the electrons."}, "notes": ["Sites are numbered by element in the order of the structure's list, and are given only where an element's atoms differ by 0.05 e or more.", "A Bader charge is not an oxidation state: in a salt it's usually smaller, and in an alloy it also counts how the atoms share the space.", "Our own script averages the atoms' charges, and gives any maximum of the density on a bond between two like atoms of a non-metal or metalloid to those atoms.", "Electrons between the atoms, as in an electride, count as an atom's unless the density has a maximum there.", "The values leave out spin–orbit coupling."], "values": {"mean_charges_e": {"Au": -0.37, "In": 0.78, "Bi": 0.7}, "charges_of_unlike_sites_e": {"Au1": -0.22, "Au2": -0.17, "Au3": -0.54}, "mean_basin_volumes_Å3": {"Au": 21.2, "In": 19.0, "Bi": 22.9}}, "structure": {"cell": {"a": 3.917, "b": 18.657, "c": 6.934}, "sites": [["Au", "4a", 0, 0, 0], ["Au", "4c", 0, 0.4374, 0.25], ["Au", "8f", 0, 0.157, 0.5464], ["In", "4c", 0, 0.2596, 0.25], ["Bi", "4c", 0, 0.5957, 0.25]], "relaxed_in": "r²SCAN", "starting_structure": "a calculated one from the Alexandria database"}, "ground_state": {"method": "r²SCAN", "program": "our DFT code", "energy_above_hull_meV_per_atom": 62, "magnetic_order": "none"}, "run_times": {"this_property": ["Our DFT code, r²SCAN single point with Bader charges (12 atoms, 360 k-points): 13 s on 16 vCPUs (AMD EPYC)."]}}